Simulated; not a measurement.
{"film": "amorphous InGaZnO₄ (cooled at 3 K/ps)", "defect": "an oxygen vacancy", "method": "Plane-wave PAW DFT in VASP 6.6.1, with the potentials In_d, Ga_d_GW, Zn, O and H, at 450 eV, in a periodic amorphous cell of about 72 metal atoms, made self-consistent at the one k-point (¼, ¼, ¼). Each run begins with a rough one in PBEsol, which in a charged cell gives a BRMIX warning, as it starts from neutral atoms. Every run is a single point at a structure that r²SCAN relaxed in our DFT code, in a cell that a learned potential had quenched. A defect's structure is a minimum from a search about one site. It needn't be the lowest there, nor its charge the stable one. The cell has one defect for about 100 O, and a uniform background cancels any charge. Its O are matched to the perfect film's by the least movement, which also names any vacant site, and a distance from the defect is from the nearest of that site and its H. r²SCAN and LAK are meta-GGAs, and HSE06 is a screened hybrid. A shift is a core electron's binding energy, as XPS sees it, less its element's mean in the perfect cell. An initial-state shift has no hole, and is that of the depth of r²SCAN's 1s level, for the metals too. A shift with the hole comes from the cost in total energy of taking an electron from one atom's O 1s, In 3d, Ga 2p or Zn 2p shell and out of the cell, while the valence electrons relax, without spin, and the atoms and the other core electrons are held. That cost less the 1s level's depth is set against its mean over eight O, or two atoms of that metal, drawn at random from the perfect cell, and the difference is added to the initial-state shift. A defect's cell is aligned with the perfect one on the levels of the half of the atoms that lie furthest from the defect. The atoms described are any hydroxyl's O, the nearest metal to any H on metal and, where electrons are trapped, the nearby metal or pair of metals whose spheres gain most s electrons in r²SCAN. Beside an H, those must also match the metals that hold the electrons in our DFT code. If that leaves no O or no metal, the most changed one is added, which is that within 4 Å whose 1s level the defect moves most, up or down. In, Ga and Zn count as bonded to O within 2.65, 2.35 and 2.5 Å, and to H within 2.45, 2.2 and 2.25, and H to O within 1.3.", "film's_making": "The film is modelled by 8 cubic, periodic and stoichiometric cells of 168 atoms, with no surface and no hydrogen of their own. A learned potential cooled each from a melt, at 3 K/ps from 1,900 to 700 K, at no pressure. r²SCAN relaxed the cells to zero pressure, though a cube keeps a shear stress of about 1 GPa, and aged them: it put a vacancy (neutral, and +2) or a proton at each O, or a hydride beside each metal atom, relaxed, undid that and relaxed again, and kept any form that was over 0.04 eV lower with no O–O or metal–metal bond. A wider search can still find lower ones. A sputtered or ALD film isn't made so, and its structure may differ.", "known_errors": "An initial-state shift can have the wrong sign beside a defect: in our first 450 or so defects, r²SCAN's hole added 0.4 to 1.0 eV at a hydroxyl, and took 0.3 to 1.0 eV from a metal with trapped electrons, 0.2 ± 0.1 from a hydride's metal and 0.1 ± 0.2 from an O beside a vacancy. Beside a charged defect that was alone, with no free carriers, the shifts would be roughly 0.2 eV higher for each positive charge and lower for each negative one, which can be 100% of them, and that isn't added. The few drawn atoms leave the zero of the shifts with a hole unsure by about 0.04 eV, or 8% of a shift of 0.5 eV. In five defects' cells, a cutoff of 600 eV or four k-points moved r²SCAN's shifts by at most 0.01 eV, or 2% of their mean size. Between gases, such shifts were within about 5% of those of PySCF with all electrons, though each metal had only two or three gases. No larger cell was tried, and no second code has repeated a film.", "lab_check": "Against hydroxyls' measured O 1s shifts in eight crystalline hydroxides and oxyhydroxides, r²SCAN's were 14% (0.16 eV) off on average, mostly too small, which passes our bar of 25%. LAK's and HSE06's were 12% off. In amorphous InGaZnO₄, ZnGa₂O₄ and ZnAl₂O₄, seven separations of O 1s from a metal's line, less the same in that metal's own oxide, were 92% (0.23 eV) off in r²SCAN, which misses that bar, though the sources themselves scatter by 0.1 to 0.3 eV. The shifts of metal–metal bonds in GaSe and InSe had the right sign and were 33% too small, but are too few for a test. No shift at a vacancy or a hydride was checked.", "series": "XPS shifts: oxygen vacancies in amorphous InGaZnO₄ (cooled at 3 K/ps)", "cell": {"name": "cell 4, site 151", "atoms_with_no_defect": "In24 Ga24 Zn24 O96", "side_Å": 12.76, "film's_density_g/cm³": 5.88}, "charge": "+2", "metals_about_the_vacant_site_in_the_perfect_film": "Ga2Zn", "atoms_within_4_Å_of_the_defect_or_described_below,_by_their_numbers_in_this_cell,_xyz_in_Å": "the vacant site: 0.00 0.00 0.00; O 106: -1.22 0.80 0.45; Ga 26: -0.81 -0.57 1.59; Ga 41: -1.45 0.13 -1.30; O 150: -0.55 -1.37 -1.90; O 96: 0.73 -1.47 1.93; Zn 48: 1.23 1.75 -1.62; O 142: 2.51 0.66 -0.79; O 163: -0.73 1.64 -2.06; O 76: -1.82 -1.93 0.82; Zn 60: -0.52 -2.73 -0.46; O 117: 1.48 -2.57 -0.41; Zn 63: 2.69 -1.20 -1.16; O 102: -0.87 0.04 3.34; O 80: -3.28 0.02 -1.21; O 120: 0.93 3.43 -0.77; In 5: -3.36 1.39 0.69; Ga 34: 1.96 -2.79 1.46; Ga 45: 0.40 -1.57 -3.49; In 1: -1.05 3.65 -0.80", "atoms": [{"line": "O 1s of atom 106", "is": "the most changed O within 4 Å", "neighbours_(and_how_many_O_each_metal_has)": "Ga at 1.82 Å (4 O), Ga at 1.89 Å (4 O), In at 2.24 Å (6 O)", "from_the_defect_Å": 1.53, "in_the_perfect_film": "In at 2.06 Å (6 O), In at 2.09 Å (5 O), In at 2.13 Å (6 O)", "moved_from_there_Å": 1.46, "initial-state_shift_in_r²SCAN_eV": 0.55, "of_which_the_change_from_the_perfect_film_eV": 1.27, "shift_with_the_hole_eV": {"r²SCAN": 0.62, "LAK": 0.65, "HSE06": 0.64}}, {"line": "In 3d of atom 1", "is": "the most changed metal within 4 Å", "neighbours": "O at 2.00, 2.01, 2.20, 2.21 and 2.39 Å; nearest metal Zn at 3.08 Å", "from_the_defect_Å": 3.88, "in_the_perfect_film": "O at 2.05, 2.06, 2.13, 2.25, 2.25 and 2.43 Å; nearest metal Zn at 2.95 Å", "moved_from_there_Å": 0.22, "initial-state_shift_in_r²SCAN_eV": 0.25, "of_which_the_change_from_the_perfect_film_eV": 0.74, "shift_with_the_hole_eV": {"r²SCAN": 0.25, "LAK": 0.21, "HSE06": 0.27}}], "other_atoms_within_4_Å": {"columns": "the atom (and its neighbours), its distance from the defect in Å, its initial-state shift in r²SCAN, and the change in that from the perfect film, in eV", "rows": ["Ga 26 (4 O) 1.87 0.35 0.42", "Ga 41 (4 O) 1.95 0.41 0.25", "O 150 (Ga2Zn) 2.41 0.75 0.30", "O 96 (Ga3) 2.54 0.36 0.01", "Zn 48 (4 O) 2.68 -0.06 0.31", "O 142 (GaZn2) 2.72 -0.03 0.24", "O 163 (InGa2Zn) 2.73 0.54 0.55", "O 76 (InGaZn2) 2.78 0.33 0.13", "Zn 60 (4 O) 2.82 0.50 0.12", "O 117 (GaZn3) 3.00 0.27 -0.03", "Zn 63 (4 O) 3.17 0.04 0.05", "O 102 (In2Ga2, was In2Ga) 3.45 0.50 0.43", "O 80 (In2GaZn) 3.50 0.34 -0.14", "O 120 (In2Zn) 3.64 -0.30 0.36", "In 5 (6 O) 3.70 0.16 0.18", "Ga 34 (5 O) 3.71 0.33 0.01", "Ga 45 (4 O) 3.85 0.43 0.26"]}, "initial-state_shifts_in_r²SCAN_of_the_cell's_95_O": {"mean_change_from_the_perfect_film_of_the_10_within_4_Å_eV": 0.31, "greatest_eV": {"here": 1.04, "at_the_same_sites_in_the_perfect_film": 0.93}, "number_over_+0.8_eV": {"here": 1, "at_the_same_sites_in_the_perfect_film": 2}}, "rough_addition_to_the_shifts_beside_the_defect_if_it_were_alone,_with_no_background_or_free_carriers,_as_a_point_charge_in_the_film's_calculated_static_permittivity_eV": 0.41, "mean_seconds_for_one_hole_on_16_vCPUs,_with_the_last_two_starting_from_r²SCAN's_orbitals": {"the start in PBEsol": 198, "r²SCAN": 392, "LAK": 424, "HSE06": 2056}, "run_times": ["r²SCAN ground state, with core levels and field gradients, in VASP, 2 runs (167 to 168 atoms): 603 to 926 s each on 16 vCPUs (AMD EPYC).", "single points with a core hole in r²SCAN, then LAK, then HSE06, in VASP, 2 runs (167 atoms): 2,286 to 3,859 s each on 16 vCPUs (Intel Xeon).", "LAK ground state, with core levels and field gradients, in VASP (167 atoms): 679 s on 16 vCPUs (Intel Xeon).", "HSE06 ground state, with core levels and field gradients, in VASP (167 atoms): 3,911 s on 16 vCPUs (Intel Xeon)."]}